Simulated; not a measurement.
{"formula": "Ra2Cr2Ti4O13", "space_group": "C2/m", "property": "magnetic ground state among collinear orders", "method": {"name": "r²SCAN+U (U = 1 eV on Cr and 1.4 eV on Ti)", "program": "dft", "known_error": "On oxides and halides with a U in our tests, it told rightly whether a magnet has a net moment or is an antiferromagnet in 158 of 184, missed measured ordered moments by 0.3 μB on average, and gave an order to 10 of 11 that really have none."}, "notes": ["The moments are spins alone, and a site's is that within a sphere whose radius is about 0.4 of its atom's shortest bond.", "The values with spin–orbit coupling rest on a further run, with no atom moved and the spins started along c. All the others leave it out.", "Nearly all the compounds of Ra from which the hull is built are copies of like elements' compounds, so a missing competing phase is likelier than usual.", "In our tests on oxides, the gap in r²SCAN with a U missed measured ones by 0.5 eV on average, and was about as often too wide as too narrow."], "caution": "Some of these results are doubtful; see the notes after them.", "values": {"magnetic_order": "antiferromagnetic", "kind_of_order_is_decided_in_this_method": true, "net_moment_μB_per_formula_unit": 0.0, "site_moments_μB": {"Cr": [2.36, -2.36]}, "with_spin_orbit": {"sizes_of_spin_moments_μB": {"Cr": 2.36}}, "without_it_on_the_same_k_points": {"sizes_of_spin_moments_μB": {"Cr": 2.36}}, "list_of_orders": [{"order": "the ground state's order (spins opposed in all of the Cr–Cr pairs at 3.94 Å, half at 4.77 Å, half at 5.19 Å and half at 7.84 Å)", "energy_meV_per_magnetic_atom": -3.8}, {"order": "spins opposed in none of the Cr–Cr pairs at 3.94 Å, all at 4.77 Å, none at 5.19 Å and none at 7.84 Å", "energy_meV_per_magnetic_atom": -2.8}, {"order": "spins opposed in none of the Cr–Cr pairs at 3.94 Å, all at 4.77 Å, none at 5.19 Å and all at 7.84 Å", "energy_meV_per_magnetic_atom": -2.8}, {"order": "spins opposed in none of the Cr–Cr pairs at 3.94 Å, all at 4.77 Å, all at 5.19 Å and none at 7.84 Å", "energy_meV_per_magnetic_atom": -2.3}, {"order": "parallel spins", "energy_meV_per_magnetic_atom": 0}]}, "structure": {"cell": {"a": 15.16, "b": 3.943, "c": 9.144, "beta": 98.34}, "sites": [["Ra", "4i", 0.448, 0, 0.231], ["Cr", "4i", 0.2447, 0, 0.7612], ["Ti", "4i", 0.1246, 0, 0.0878], ["Ti", "4i", 0.1691, 0, 0.4358], ["O", "2a", 0, 0, 0], ["O", "4i", 0.0722, 0, 0.3013], ["O", "4i", 0.1329, 0, 0.6168], ["O", "4i", 0.171, 0, 0.919], ["O", "4i", 0.2379, 0, 0.2427], ["O", "4i", 0.3003, 0, 0.5724], ["O", "4i", 0.3661, 0, 0.8852]], "relaxed_in": "r²SCAN+U (U = 1 eV on Cr and 1.4 eV on Ti)", "starting_structure": "a guess, made by putting other elements into another crystal's structure, with its cell estimated from like compounds, by learned potentials and a fit to DFT's volumes"}, "ground_state": {"method": "r²SCAN+U", "program": "dft", "energy_above_hull_meV_per_atom": 0}, "notes_on_the_results": {"notes": ["By their coarse meshes of k-points, the list's energies can be several meV off.", "Spins are opposed in all of the Cr–Cr pairs at 3.94 Å and in half at 4.77 Å. The spins form (110) layers 1.9 Å apart, two up and two down. The pairs that O bridges at over 140° are Cr–O–Cr at 3.94 Å (164°), all opposed.", "This is the lowest state found from ten collinear starts. The list's distances and energies, per Cr, are from rougher runs with fewer k-points, on the structure relaxed from parallel spins. With the two compared states relaxed and with the full k-points, this state lies 5.5 meV per Cr below parallel spins. The list leaves out further states, from −2.1 up."]}}